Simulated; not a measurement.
{"formula": "MnFeB3", "space_group": "Cmcm", "property": "electric field gradients and quadrupole couplings", "method": {"name": "r²SCAN", "program": "dft", "known_error": "In our tests on 74 crystals, none a known magnet or with a U, 83 quadrupole couplings lay typically 10% from the measured ones, but small ones can be far off, and in four salts with nearly degenerate d orbitals Fe's Mössbauer splittings were mostly 1.6 to 3 times too large."}, "notes": ["The gradients are for atoms at rest. Vzz is the tensor's principal value of largest size. A coupling is the size of eQVzz/h, for the isotope's tabulated quadrupole moment Q (Stone, IAEA, INDC(NDS)-0833, 2021). A site's number counts its element's sites in the structure's order.", "The gradients are those of the magnetic state, whose order, uneven filling of the orbitals or slight distortion can give a site a gradient or an asymmetry that the structure's symmetry forbids. Where it makes a site's atoms differ, the largest is given. An NQR line leaves out the hyperfine field of that order, which would split it.", "The remaining notes are on the crystal's structure and ground state.", "r²SCAN puts the magnetic metals Cr, Fe and Co too low in energy beside many of their compounds, so one that has been made can seem unstable, most of all where that element is among its competing phases.", "r²SCAN can give a metal moments that are too large, or that the real one lacks, and can choose the wrong order."], "caution": "Some of these results are doubtful; see the notes after them.", "values": {"sites": {"Mn": {"Vzz_1e21_V_per_m2": 2.5, "asymmetry": 0.08, "isotope": "55Mn", "quadrupole_coupling_size_MHz": 20.0, "highest_NQR_line_MHz": 5.98}, "Fe": {"Vzz_1e21_V_per_m2": -4.03, "asymmetry": 0.49}, "B1": {"Vzz_1e21_V_per_m2": 0.53, "asymmetry": 0.79, "Vzz_axis": "along a", "isotope": "11B", "quadrupole_coupling_size_MHz": 0.524, "highest_NQR_line_MHz": 0.288}, "B2": {"Vzz_1e21_V_per_m2": 0.89, "asymmetry": 0.1, "Vzz_axis": "along a", "isotope": "11B", "quadrupole_coupling_size_MHz": 0.871, "highest_NQR_line_MHz": 0.436}, "B3": {"Vzz_1e21_V_per_m2": 0.44, "asymmetry": 0.98, "isotope": "11B", "quadrupole_coupling_size_MHz": 0.435, "highest_NQR_line_MHz": 0.25}}}, "structure": {"cell": {"a": 2.939, "b": 18.027, "c": 2.974}, "sites": [["Mn", "4c", 0, 0.0722, 0.25], ["Fe", "4c", 0, 0.7959, 0.25], ["B", "4c", 0, 0.3796, 0.25], ["B", "4c", 0, 0.4756, 0.25], ["B", "4c", 0, 0.6739, 0.25]], "relaxed_in": "r²SCAN", "starting_structure": "a calculated one from the Alexandria database"}, "ground_state": {"method": "r²SCAN", "program": "dft", "energy_above_hull_meV_per_atom": 31, "magnetic_order": "antiferromagnetic"}, "notes_on_the_results": {"notes": ["By Löwdin's projections, B1's p orbital along the axis of Vzz holds 0.92 electrons, and the two across it 0.91 each on average; B2's p orbital along the axis of Vzz holds 0.89 electrons, and the two across it 0.92 each on average; B3's p orbital along the axis of Vzz holds 0.92 electrons, and the two across it 0.93 each on average. These counts move charge from anions to cations, so they compare only between sites with like neighbours, and to about 0.03 electron. In our tests an imbalance of under 0.2 electron followed the gradient poorly.", "At Mn and Fe, a coarser mesh of k-points may change the gradient by up to a quarter, or by 0.04 × 10²¹ V/m² where it is small.", "Where the asymmetry is near 1, Vzz's sign and axis say little.", "The remaining notes are on the crystal's structure and ground state.", "In its magnetic order, a distortion shifts atoms by up to 0.03 Å, which is averaged out in the structure that is given."]}, "run_times": {"this_property": ["r²SCAN single point with electric field gradients, 2 runs (20 atoms, spin-polarised): 56 s (616 k-points) and 5.0 min (1,188 k-points) on 16 vCPUs.", "r²SCAN single point (20 atoms, 616 k-points, spin-polarised): 79 s on 16 vCPUs (AMD EPYC).", "Together these used 1.9 vCPU-hours."]}}